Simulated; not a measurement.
{"material": "amorphous SiO₂/largely crystalline HfO₂ with an oxide layer of 75% Gd and 25% Be", "family": "dipole layers between amorphous silica and largely crystalline hafnia", "design": {"dopant": "Be", "codopant": "Gd", "share": 75}, "added_cations_1e14_per_cm2": {"Be": 1.81, "Gd": 5.44}, "method": "Learned potentials made this structure. NEP89 quenched the two films, and PET-MAD relaxed them, and then, with every mass set to 25 u, melted the middle of the stack at 5000 K, held it at 3200 K for 4.5 ps, cooled it to 1400 K in 9 ps and then to 100 K, and relaxed it. r²SCAN in VASP at 420 eV (PAW, Γ point, dipole correction) then relaxed it for up to 12 steps, towards 0.12 eV/Å. Atoms tagged 0 stayed where the potentials put them, and those tagged 2 moved as one body. A threshold shift is the vacuum step of a blank, which is the same stack with a layer of HfO₂, less this stack's. The learned potential is poor for open 4f shells, so it melted Y in place of Gd, and only the DFT relaxation tells the two apart. There Gd is trivalent, with its 4f electrons held in the core, so their levels are left out of the gap. Our DFT code has no PAW file of Eu, Gd or Yb with 4f in the core, so VASP calculated these cells. The undoped ones are our DFT code's.", "check_against_measurements": "This method missed its check: for six elements, differences between mean shifts were 0.32 V off, where 0.25 was allowed and predicting no change gives 0.44. That supports a large change's direction, and not its size. The other quantities are unchecked. No measured shift was compared for Be. Measured with Gd alone, in other stacks: about −0.35 V from a cap of unknown dose, though +0.11 V without the gate's silicon overlayer (Caraveo-Frescas et al., Applied Physics Letters, 2012).", "limits": "There is no silicon channel, gate metal or fixed charge, and the layer was put at the interface by hand. The potentials have no explicit long-range electrostatics. PET-MAD's energies favour large dipoles more than r²SCAN's do, so it probably exaggerates differences between layers. The slab's free faces can set its gap. The melt's height is fixed by an assumed volume for each oxide, which the added thickness mostly repeats.", "note": "This is one small glass. Its step scatters from glass to glass by 0.6 to 1.2 V, depending on the layer, so only the mean of many is a prediction. A state's shares are of its weight inside VASP's PAW spheres, and another division would give other shares.", "zero_of_the_shifts": "The blank only adds HfO₂ to HfO₂, which should shift nothing, yet its vacuum step lies 0.26 ± 0.05 V from that of the stack with no layer, for an unknown cause. So the zero of these shifts is unsure by about that much, and those from the blank were mostly more negative than the measured ones.", "threshold_shift_of_all_cells_V": {"mean": -0.339, "standard_error": 0.062, "cells": 125, "mean_from_the_stack_with_no_layer": -0.072}, "r2SCAN": {"vacuum_step_hafnia_less_silica_eV": -1.682, "slab_gap_eV": 4.243, "highest_filled_state_shares": {"Si": 0.01, "O": 0.96, "Hf": 0.0, "Gd": 0.03, "Be": 0.0}, "lowest_empty_state_shares": {"Si": 0.0, "O": 0.15, "Hf": 0.84, "Gd": 0.0, "Be": 0.0}, "threshold_shift_V": -0.72, "largest_force_left_eV_per_angstrom": 0.119, "dopants": {"Be": {"effective_coordination_number": 2.82, "oxygen_bond_angstrom": 1.576, "share_of_its_oxygens_on_Si": 0.67, "share_of_its_oxygens_on_Hf": 0.17}, "Gd": {"effective_coordination_number": 5.13, "oxygen_bond_angstrom": 2.284, "share_of_its_oxygens_on_Si": 0.64, "share_of_its_oxygens_on_Hf": 0.44}}, "Si_O_Si_bridges": 38, "oxygens_on_one_Si": 20, "O_O_bonds": 0}, "structure_from_the_learned_potentials": {"cell_angstrom": [10.5, 10.5, 29.0], "elements": "Si O O O O O Si Si Si O O Si O O O O Si O Si O O Si Si O O O Si O O Si O O Si Si O Si O Si O O Si Si Si O O O O O Si O O O O O O O O O Si O O O Si O Si O Si O O O Si O Hf Hf Hf O O O O O O O O O O O O Hf Hf Hf O O Hf Hf Hf O Hf Hf O Hf Hf O O O O O Hf O O O Hf Hf O Hf O O O Hf O Hf O O O O O O O O Hf O O O O O O Hf Hf Hf O Hf O O O O Gd O Gd Gd Be O O O O Gd O O Gd O Gd O Be O O", "tags": "1110001011101001010110000001010001111000110010010101001010110110100101012222112221122111111211222121212111221111211122122111122222122121222111221111111111111111111", "positions_angstrom": [[8.059, 3.375, 10.46], [8.83, 4.73, 9.848], [5.34, 0.831, 10.469], [1.648, 9.165, 5.684], [3.771, 7.743, 5.307], [7.476, 1.032, 5.947], [4.899, 2.447, 16.176], [8.667, 5.42, 8.361], [0.659, 5.564, 15.429], [5.816, 3.613, 15.599], [1.317, 3.815, 11.864], [5.131, 8.196, 6.094], [7.522, 10.396, 14.146], [7.151, 5.95, 8.241], [3.136, 3.356, 7.25], [4.331, 2.507, 17.788], [9.757, 3.975, 6.338], [9.16, 2.499, 11.308], [4.71, 3.02, 7.222], [7.466, 2.138, 9.499], [1.909, 4.375, 9.355], [0.182, 9.459, 6.3], [2.316, 7.725, 6.003], [6.136, 0.165, 7.97], [9.752, 8.157, 5.963], [8.655, 4.036, 7.527], [6.038, 0.501, 6.41], [3.137, 10.304, 11.607], [9.465, 2.635, 5.533], [3.257, 6.747, 11.258], [4.958, 1.707, 6.284], [1.26, 6.576, 5.584], [10.224, 6.617, 6.148], [4.628, 0.331, 11.824], [5.749, 1.052, 16.261], [2.038, 4.795, 10.896], [9.088, 1.523, 15.836], [5.891, 5.716, 7.252], [1.317, 1.88, 8.551], [0.708, 3.971, 7.055], [6.036, 1.434, 9.157], [2.448, 7.393, 13.92], [0.189, 0.71, 8.71], [9.818, 6.382, 7.72], [7.523, 8.003, 12.908], [0.458, 9.828, 7.876], [9.933, 0.17, 5.585], [3.66, 5.141, 11.249], [9.016, 1.282, 6.301], [1.617, 5.342, 16.717], [6.062, 6.858, 6.078], [10.42, 0.403, 10.298], [9.345, 1.273, 7.922], [4.539, 5.926, 8.143], [3.765, 7.627, 10.011], [2.402, 7.455, 7.613], [7.954, 2.626, 13.919], [9.585, 5.311, 5.41], [3.279, 1.334, 14.089], [3.554, 7.35, 12.727], [4.741, 8.423, 7.664], [5.624, 9.747, 12.506], [8.544, 1.128, 14.33], [5.104, 2.772, 8.766], [7.252, 9.568, 12.697], [5.697, 9.625, 5.587], [1.774, 3.389, 8.12], [1.657, 6.415, 11.042], [5.662, 4.224, 6.652], [1.332, 8.563, 13.625], [3.788, 7.325, 8.42], [8.09, 10.326, 11.557], [4.354, 4.681, 23.254], [7.855, 9.934, 23.272], [6.104, 2.017, 22.157], [7.854, 0.902, 21.879], [3.12, 7.774, 15.36], [2.749, 2.282, 19.962], [6.106, 8.64, 23.641], [4.356, 3.428, 21.669], [7.858, 8.683, 21.686], [9.494, 9.345, 16.514], [4.361, 10.367, 17.976], [6.102, 5.829, 23.686], [6.101, 0.583, 23.693], [3.448, 10.382, 14.761], [6.144, 10.036, 19.774], [4.388, 3.772, 19.516], [2.735, 6.297, 18.088], [6.128, 6.388, 18.376], [5.925, 7.47, 20.071], [4.354, 0.901, 21.872], [8.351, 7.636, 16.371], [8.033, 3.684, 19.562], [4.354, 9.936, 23.269], [0.854, 0.902, 21.872], [0.854, 4.683, 23.259], [6.188, 1.075, 18.362], [4.357, 8.681, 21.685], [9.863, 0.698, 17.522], [7.853, 4.681, 23.257], [2.434, 4.759, 19.405], [2.604, 0.586, 23.69], [7.466, 8.104, 18.098], [10.034, 10.084, 19.301], [4.484, 7.731, 17.859], [2.606, 7.271, 22.166], [9.601, 3.389, 23.632], [9.534, 2.318, 20.087], [3.543, 2.435, 15.277], [0.712, 3.555, 19.559], [0.879, 8.624, 19.596], [9.607, 8.642, 23.642], [8.113, 9.195, 19.63], [9.589, 7.692, 20.056], [7.665, 5.789, 17.127], [7.855, 6.157, 21.874], [9.604, 2.02, 22.161], [5.947, 2.291, 19.981], [9.606, 7.272, 22.167], [2.606, 5.83, 23.687], [1.333, 0.065, 17.089], [9.677, 4.704, 19.126], [7.17, 5.481, 14.135], [2.491, 10.022, 19.651], [2.606, 3.39, 23.624], [0.85, 3.429, 21.675], [9.606, 0.585, 23.694], [2.604, 2.018, 22.155], [7.854, 3.43, 21.672], [7.975, 0.272, 18.239], [9.604, 5.83, 23.687], [0.856, 6.154, 21.873], [0.812, 2.209, 18.092], [0.855, 8.68, 21.685], [2.623, 1.017, 18.341], [0.854, 9.936, 23.268], [6.105, 7.272, 22.165], [6.103, 3.388, 23.626], [4.393, 8.928, 19.569], [6.292, 4.826, 19.667], [6.673, 7.882, 15.354], [4.356, 6.154, 21.868], [2.604, 8.642, 23.639], [10.464, 2.997, 13.176], [1.632, 5.987, 14.157], [8.02, 3.949, 15.906], [4.853, 9.212, 15.891], [9.04, 0.905, 11.06], [10.148, 6.85, 15.685], [6.843, 3.897, 11.344], [7.505, 2.829, 17.86], [9.862, 0.841, 13.398], [1.131, 10.294, 12.25], [2.715, 7.44, 19.983], [1.35, 7.813, 17.827], [6.111, 3.831, 13.251], [4.496, 1.614, 12.949], [1.036, 8.827, 15.89], [10.23, 4.292, 15.029], [7.047, 7.01, 13.959], [1.807, 1.547, 13.467], [4.49, 5.208, 17.994]]}, "structure_after_r2SCAN": {"cell_angstrom": [10.5, 10.5, 29.0], "elements": "Si O O O O O Si Si Si O O Si O O O O Si O Si O O Si Si O O O Si O O Si O O Si Si O Si O Si O O Si Si Si O O O O O Si O O O O O O O O O Si O O O Si O Si O Si O O O Si O Hf Hf Hf O O O O O O O O O O O O Hf Hf Hf O O Hf Hf Hf O Hf Hf O Hf Hf O O O O O Hf O O O Hf Hf O Hf O O O Hf O Hf O O O O O O O O Hf O O O O O O Hf Hf Hf O Hf O O O O Gd O Gd Gd Be O O O O Gd O O Gd O Gd O Be O O", "tags": "1110001011101001010110000001010001111000110010010101001010110110100101012222112221122111111211222121212111221111211122122111122222122121222111221111111111111111111", "positions_angstrom": [[8.003, 3.426, 10.447], [8.827, 4.747, 9.844], [5.162, 0.836, 10.416], [1.648, 9.165, 5.684], [3.771, 7.743, 5.307], [7.476, 1.032, 5.947], [4.629, 2.698, 16.043], [8.667, 5.42, 8.361], [0.425, 5.758, 15.392], [5.473, 3.879, 15.401], [1.344, 3.768, 11.898], [5.131, 8.196, 6.094], [7.236, 10.569, 14.096], [7.151, 5.95, 8.241], [3.136, 3.356, 7.25], [4.092, 2.834, 17.649], [9.757, 3.975, 6.338], [9.097, 2.576, 11.306], [4.71, 3.02, 7.222], [7.457, 2.041, 9.592], [1.953, 4.341, 9.38], [0.182, 9.459, 6.3], [2.316, 7.725, 6.003], [6.136, 0.165, 7.97], [9.752, 8.157, 5.963], [8.655, 4.036, 7.527], [6.038, 0.501, 6.41], [2.907, 10.329, 11.511], [9.465, 2.635, 5.533], [3.232, 6.746, 11.29], [4.958, 1.707, 6.284], [1.26, 6.576, 5.584], [10.224, 6.617, 6.148], [4.394, 0.362, 11.754], [5.538, 1.341, 16.157], [2.052, 4.747, 10.926], [8.756, 1.798, 15.772], [5.891, 5.716, 7.252], [1.317, 1.88, 8.551], [0.708, 3.971, 7.055], [5.99, 1.408, 9.17], [2.327, 7.447, 13.923], [0.189, 0.71, 8.71], [9.818, 6.382, 7.72], [7.404, 8.175, 12.827], [0.458, 9.828, 7.876], [9.933, 0.17, 5.585], [3.677, 5.129, 11.347], [9.016, 1.282, 6.301], [1.33, 5.565, 16.725], [6.062, 6.858, 6.078], [10.249, 0.442, 10.249], [9.345, 1.273, 7.922], [4.539, 5.926, 8.143], [3.759, 7.588, 10.024], [2.402, 7.455, 7.613], [7.641, 2.786, 13.784], [9.585, 5.311, 5.41], [3.046, 1.402, 14.016], [3.483, 7.35, 12.765], [4.741, 8.423, 7.664], [5.403, 9.81, 12.469], [8.247, 1.325, 14.27], [5.104, 2.772, 8.766], [7.048, 9.724, 12.643], [5.697, 9.625, 5.587], [1.774, 3.389, 8.12], [1.655, 6.362, 11.04], [5.662, 4.224, 6.652], [1.243, 8.612, 13.527], [3.788, 7.325, 8.42], [7.872, 10.496, 11.506], [4.12, 5.054, 23.094], [7.62, 10.307, 23.112], [5.869, 2.39, 21.997], [7.62, 1.275, 21.72], [2.955, 7.853, 15.374], [2.514, 2.628, 19.818], [5.871, 9.012, 23.481], [4.12, 3.801, 21.509], [7.623, 9.056, 21.526], [9.299, 9.614, 16.425], [4.132, 10.713, 17.89], [5.867, 6.201, 23.526], [5.866, 0.956, 23.533], [3.192, 10.459, 14.717], [5.918, 10.373, 19.642], [4.157, 4.108, 19.376], [2.515, 6.619, 17.958], [5.912, 6.712, 18.26], [5.709, 7.825, 19.931], [4.12, 1.274, 21.712], [8.186, 7.886, 16.289], [7.811, 4.044, 19.413], [4.119, 10.308, 23.109], [0.619, 1.275, 21.712], [0.619, 5.056, 23.099], [5.966, 1.411, 18.25], [4.122, 9.054, 21.525], [9.639, 0.992, 17.408], [7.618, 5.054, 23.097], [2.22, 5.102, 19.291], [2.369, 0.958, 23.53], [7.225, 8.431, 17.946], [9.8, 10.413, 19.172], [4.287, 8.068, 17.75], [2.371, 7.644, 22.006], [9.366, 3.762, 23.472], [9.298, 2.686, 19.941], [3.259, 2.531, 15.181], [0.489, 3.907, 19.399], [0.652, 8.968, 19.45], [9.372, 9.014, 23.482], [7.868, 9.523, 19.478], [9.358, 8.04, 19.906], [7.451, 6.07, 17.042], [7.62, 6.53, 21.714], [9.369, 2.393, 22.001], [5.7, 2.634, 19.848], [9.371, 7.645, 22.007], [2.371, 6.203, 23.527], [1.111, 0.389, 16.975], [9.455, 5.053, 18.996], [6.887, 5.666, 13.956], [2.245, 10.355, 19.515], [2.371, 3.762, 23.464], [0.615, 3.802, 21.515], [9.37, 0.957, 23.534], [2.37, 2.391, 21.995], [7.619, 3.802, 21.512], [7.748, 0.599, 18.126], [9.369, 6.202, 23.527], [0.621, 6.527, 21.713], [0.568, 2.515, 17.98], [0.62, 9.053, 21.525], [2.383, 1.346, 18.218], [0.619, 10.309, 23.108], [5.87, 7.645, 22.005], [5.868, 3.76, 23.466], [4.164, 9.28, 19.436], [6.066, 5.166, 19.542], [6.527, 8.052, 15.243], [4.121, 6.527, 21.708], [2.37, 9.015, 23.479], [10.34, 3.094, 13.202], [1.474, 6.064, 14.145], [7.714, 4.187, 15.731], [4.729, 9.416, 15.83], [8.782, 1.03, 10.866], [9.948, 7.083, 15.572], [6.724, 3.98, 11.194], [7.23, 3.157, 17.75], [9.627, 0.95, 13.469], [0.861, 10.333, 12.179], [2.486, 7.786, 19.84], [1.134, 8.126, 17.701], [5.756, 4.075, 13.027], [4.234, 1.654, 12.857], [0.883, 9.136, 15.747], [9.983, 4.497, 14.988], [6.874, 7.193, 13.855], [1.57, 1.559, 13.41], [4.269, 5.546, 17.881]]}, "run_times": ["melt and quench of 2 cells with the learned potential PET-MAD, 64 runs (163 atoms): 2,070 to 7,181 s each on 4 vCPUs (AMD EPYC, Intel Xeon).", "r²SCAN relaxation in VASP, 127 runs (163 atoms): 736 to 7,932 s each on 16 vCPUs (AMD EPYC, Intel Xeon).", "HSE06 single point in VASP, 4 runs (163 atoms): 1,262 to 3,246 s each on 16 vCPUs (AMD EPYC)."]}